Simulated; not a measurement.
{"formula": "EuMn4Al8", "space_group": "I4/mmm", "property": "magnetic moments under pressure", "method": {"name": "r²SCAN, from cells of slightly less and more volume with the shape and atoms relaxed, at 0 K", "program": "dft", "known_error": "In our tests of r²SCAN on three strongly magnetic metals, the net moment's fall with pressure was within 12% of the measured one in two of them, but three times too small in YFe₂, and in 29 crystals whose d ln m/d ln V was 1 or more, another meta-GGA found no magnetic order in half, and typically differed by a factor of two in the rest."}, "notes": ["The remaining notes are on the crystal's structure and ground state.", "r²SCAN puts Eu's filled 4f levels too high, which narrows the gap of a compound of divalent Eu or closes it, and its volume can be 5% too small. It also binds trivalent Eu too weakly, by about 0.6 eV for each Eu atom beyond its usual error, in our test against measurement.", "r²SCAN can give a metal moments that are too large, or that the real one lacks, and can choose the wrong order."], "caution": "Some of these results are doubtful; see the notes after them.", "structure": {"cell": {"a": 8.912, "c": 5.228}, "sites": [["Eu", "2a", 0, 0, 0], ["Mn", "8f", 0.25, 0.25, 0.25], ["Al", "8i", 0.3437, 0, 0], ["Al", "8j", 0.272, 0.5, 0]], "relaxed_in": "r²SCAN", "starting_structure": "a calculated one from the Open Quantum Materials Database"}, "values": {"log_moment_slope_with_log_volume": 0.82, "hydrostatic_bulk_modulus_GPa": 87.2}, "ground_state": {"method": "r²SCAN", "program": "dft", "energy_above_hull_meV_per_atom": 12, "magnetic_order": "ferrimagnetic", "kind_of_order_is_decided_in_this_method": false}, "notes_on_the_results": {"notes": ["With 2% less and more volume (steps of 0.02 in ln V), and the shape and atoms relaxed, in the same magnetic order, the pressure changes by +1.87 and −1.62 GPa, which is a bulk modulus of 87.2 GPa. Each 1% of volume changes a by 0.33% and c by 0.35%.", "The integral of the spin density's size, which is 1.62 μB per atom, changes by −1.52% when squeezed and by +1.76% when stretched, so d ln m/d ln V is 0.82. The net moment changes by −0.224 and +0.272 μB per formula unit.", "Its elastic constants didn't settle whether the structure is mechanically stable, and these results are for it with its symmetry kept.", "The remaining notes are on the crystal's structure and ground state.", "The magnetic order is undecided, since the lowest states are too close to rank with confidence.", "A non-collinear magnetic order, of which none was calculated, is likely to be lower."]}, "run_times": {"this_property": ["r²SCAN relaxation in a fixed cell, 5 runs (13 atoms, 500 k-points, spin-polarised): from 15 s (1 step) to 36 s (4 steps) on 16 vCPUs (AMD EPYC), summing to 2.3 min."]}}